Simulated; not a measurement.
{"formula": "HfPtZn2", "space_group": "F-43m", "property": "Bader charges", "method": {"name": "r²SCAN, with Bader's analysis of the density", "program": "our DFT code", "known_error": "In our tests on over 100 crystals, our DFT code's and VASP's mean charges of an element differed by 0.01 e in the median, and by about 0.3 e at most, in perchlorates, where our DFT code's match a calculation with all the electrons."}, "notes": ["Sites are numbered by element in the order of the structure's list, and are given only where an element's atoms differ by 0.05 e or more.", "A Bader charge is not an oxidation state: in a salt it's usually smaller, and in an alloy it also counts how the atoms share the space.", "Our own script averages the atoms' charges, and gives any maximum of the density on a bond between two like atoms of a non-metal or metalloid to those atoms.", "Electrons between the atoms, as in an electride, count as an atom's unless the density has a maximum there.", "The values leave out spin–orbit coupling."], "caution": "The crystal's structure or ground state is in some doubt; see the notes after the results.", "structure": {"cell": {"a": 6.333}, "sites": [["Hf", "4a", 0, 0, 0], ["Pt", "4c", 0.25, 0.25, 0.25], ["Zn", "4b", 0.5, 0.5, 0.5], ["Zn", "4d", 0.75, 0.75, 0.75]], "relaxed_in": "r²SCAN", "starting_structure": "a calculated one from the Open Quantum Materials Database"}, "values": {"mean_charges_e": {"Hf": 1.66, "Pt": -1.74, "Zn": 0.04}, "charges_of_unlike_sites_e": {"Zn1": 0.23, "Zn2": -0.15}, "mean_basin_volumes_Å3": {"Hf": 13.1, "Pt": 23.1, "Zn": 13.6}}, "ground_state": {"method": "r²SCAN", "program": "our DFT code", "energy_above_hull_meV_per_atom": 79, "magnetic_order": "none"}, "notes_on_the_results": {"notes": ["The remaining notes are on the crystal's structure and ground state.", "Another structure of this formula, one from OQMD in space group Cmcm, lies 59 meV per atom below the crystal."]}, "run_times": {"this_property": ["Our DFT code, r²SCAN single point with Bader charges (4 atoms, 15×15×15 k-mesh): 15 s on 4 vCPUs (Intel Xeon)."]}}